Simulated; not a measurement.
{"formula": "Ni2ZrIn", "space_group": "Pmma", "property": "plasma frequency and Fermi velocity", "method": {"name": "r²SCAN", "program": "The DFT code and BoltzTraP2 26.3.1", "known_error": "In our tests on 28 metals, its plasma frequencies missed the measured ones by 13% in the median and were mostly too high, most of all in the magnets Fe and FeSn, at 1.7 and 2.6 times the measured."}, "notes": ["BoltzTraP2 interpolated the bands from 260 irreducible k-points. The sums over the Fermi surface are at 300 K, without spin–orbit coupling. The plasma frequency is Drude's, unscreened. All electrons are taken to have one mean free path λ, which isn't calculated. Correlations that make electrons heavier are left out."], "caution": "The crystal's structure or ground state is in some doubt; see the notes after the results.", "values": {"plasma_frequency_eV": 3.65, "rms_fermi_velocity_1e5_m_per_s": 4.14, "resistivity_times_mean_free_path_1e-16_ohm_m2": 16.3, "lowest_plasma_frequency_eV": 2.45, "highest_plasma_frequency_eV": 4.81, "resistivity_times_mean_free_path_along_best_axis_1e-16_ohm_m2": 9.26, "resistivity_times_mean_free_path_along_worst_axis_1e-16_ohm_m2": 36.7}, "structure": {"cell": {"a": 4.892, "b": 3.91, "c": 6.769}, "sites": [["Ni", "2a", 0, 0, 0], ["Ni", "2f", 0.25, 0.5, 0.1165], ["Zr", "2f", 0.25, 0.5, 0.7434], ["In", "2e", 0.25, 0, 0.3658]], "relaxed_in": "r²SCAN", "starting_structure": "a calculated one from the Alexandria database"}, "ground_state": {"method": "r²SCAN", "program": "dft", "energy_above_hull_meV_per_atom": 40, "magnetic_order": "none"}, "notes_on_the_results": {"notes": ["The plasma frequency is 4.81 eV along b, 3.30 along a and 2.45 along c, with a root mean square of 3.65. On their own k-mesh, these sums have 0.48 states per eV and atom at the Fermi level.", "The resistivity times λ is 9.26 × 10⁻¹⁶ Ω m² along b, 20.4 along a and 36.7 along c, with a harmonic mean of 16.3.", "The remaining notes are on the crystal's structure and ground state.", "Another structure of this formula, one from the Materials Project in space group Fm-3m, lies 39 meV per atom below the crystal."]}, "run_times": {"this_property": ["r²SCAN single point with band energies (8 atoms, 336 k-points, bands at 108 k-points): 31 s on 4 vCPUs (Intel Xeon).", "r²SCAN single point with band energies, 2 runs (8 atoms, 336 k-points): 10 s (bands at 260 k-points) and 14 s (bands at 320 k-points) on 16 vCPUs (Intel Xeon).", "BoltzTraP2, band interpolation and Boltzmann transport, 2 runs (8 atoms, 6 bands): 4 s (108 irreducible k-points) and 5 s (260 irreducible k-points) on 4 vCPUs (AMD EPYC).", "Together these used 9.1 vCPU-minutes."]}}